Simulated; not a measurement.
{"formula": "LiNd4AgO8", "space_group": "Cmmm", "property": "orbital make-up of the electronic states", "method": {"name": "r²SCAN, with Löwdin's projections of the states", "program": "our DFT code", "known_error": "In our tests on 61 crystals, our DFT code and VASP agreed within 0.05 eV on a centre and 1 point on a share nine times in ten, but another choice of orbitals often changes a share by 10 to 60% of itself, and typically moves a centre by 0.1 eV, or by 0.3 for an early metal's d and 0.7 for a metal's p."}, "notes": ["Our DFT code projects the states on free atoms' orbitals, made orthogonal by Löwdin's method, and our own script averages over energy, so counts and shares are approximate.", "A shell's centre is the mean energy of the middle 80% of its filled states, over all its element's atoms, and its marks are the means around their 10% and 90% points. Its count includes its share of the bonds, so a formally empty shell has one too.", "What a shell has below the lowest energy that is counted, as in the 2s bands of N, O and F, is left out, so its count can be short.", "Energies are from the valence-band top, and states are counted down to −12 eV. A shell may have gaps between its marks, so its centre is a mean and needn't be a level. Weight in a distant band can pull a mark far out, and the centre too.", "The shares of the highest filled and the lowest empty state are means over any states that are degenerate with them. Those within 0.3 eV can differ, since a flatter band nearby can outweigh that state.", "The rest of the states lies in shells that aren't named, such as most elements' outer s, or in no orbital, as between the atoms. Most metals' empty p shells aren't projected on, so their neighbours' counts and shares take in part of that weight.", "The d shell of Nd is wide enough to take in part of the neighbours' states, so its weight in the filled states can be too high.", "The remaining notes are on the crystal's structure and ground state.", "Nd is calculated as trivalent, with its 4f electrons held in the core, so their moment and levels are left out. Its PAW file is pslibrary's, regenerated with an added f projector that was set by agreement with VASP.", "In our tests on oxides and fluorides of Cu or Ag that is beyond divalent, the gap in r²SCAN was typically 45 to 65% narrower than HSE06's, which may itself be too wide."], "values": {"filled_shells": {"Ag 4d": {"electrons_per_atom": 9.0, "centre_eV": -4.71, "lower_mark_eV": -5.7, "upper_mark_eV": -1.7}, "Nd 5d": {"electrons_per_atom": 1.3, "centre_eV": -2.05, "lower_mark_eV": -3.4, "upper_mark_eV": -0.8}, "O 2p": {"electrons_per_atom": 4.9, "centre_eV": -1.53, "lower_mark_eV": -3.6, "upper_mark_eV": -0.3}}, "shares_within_0.3_eV_of_the_valence_band_top_percent": {"O 2p": 92, "Nd 5d": 3, "Ag 4d": 2, "the rest": 3}, "shares_within_0.3_eV_of_the_conduction_band_bottom_percent": {"O 2p": 53, "Ag 4d": 33, "Nd 5d": 2, "the rest": 11}, "shares_of_the_highest_filled_state_percent": {"O 2p": 95, "Nd 5d": 2, "the rest": 3}, "shares_of_the_lowest_empty_state_percent": {"O 2p": 49, "Ag 4d": 35, "Nd 5d": 3, "the rest": 14}}, "structure": {"cell": {"a": 5.675, "b": 12.145, "c": 5.675}, "sites": [["Li", "2a", 0, 0, 0], ["Ag", "2c", 0.5, 0, 0.5], ["Nd", "4i", 0, 0.3506, 0], ["Nd", "4j", 0, 0.1496, 0.5], ["O", "8m", 0.25, 0.25, 0.2498], ["O", "8o", 0.2511, 0, 0.2511]], "relaxed_in": "r²SCAN", "starting_structure": "a calculated one, made by putting other elements into a structure from the Materials Project or the Crystallography Open Database and relaxing it with the learned potential PET-OMat"}, "ground_state": {"method": "r²SCAN", "program": "our DFT code", "energy_above_hull_meV_per_atom": 0, "magnetic_order_without_4f_moments": "none"}, "run_times": {"this_property": ["Our DFT code, r²SCAN single point with density of states (14 atoms, 5×5×5 k-mesh, 1,210-point k-mesh for the density of states): 32 s on 16 vCPUs (Intel Xeon)."]}}